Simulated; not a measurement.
{"formula": "Rb5O2Cl2", "space_group": "C2/m", "property": "relaxed structure and formation energy", "method": {"name": "r²SCAN+rVV10", "program": "dft"}, "notes": ["A learned potential took the relaxation's first steps, and DFT finished it. No distortion of lower symmetry was looked for, except any that an order of spins or orbitals brings, so the crystal may be unstable against one.", "The hull is built from a list of measured and predicted phases of these elements, in the same method. Most of those were relaxed by a learned potential and then loosely by DFT, which in a few left the potential's cell as it was.", "The states at the Fermi level are averaged over about 0.1 eV.", "A label such as Rb1 counts that element's sites, in the structure's order.", "The formation energy is relative to bcc Rb, O₂ molecules and Cl₂ molecules.", "Our list of phases has no other structure of this formula, so none was compared.", "Without a U, r²SCAN+rVV10 can turn an insulating oxide or halide with moments into a metal.", "r²SCAN+rVV10 can give a metal moments that are too large, or that the real one lacks, and can choose the wrong order."], "caution": "Some of these results are doubtful; see the notes after them.", "values": {"formation_energy_eV_per_atom": -1.58, "energy_above_hull_meV_per_atom": 80, "cohesive_energy_eV_per_atom": 2.97, "band_gap_eV": 0.0, "states_at_fermi_level_per_eV_per_atom": 0.19, "unenhanced_sommerfeld_coefficient_mJ_per_K2_per_mol_of_atoms": 0.46, "density_g_per_cm3": 3.21, "volume_Å3_per_atom": 30.47, "magnetic_order": "antiferromagnetic", "kind_of_order_is_decided_in_this_method": false, "net_moment_μB_per_formula_unit": 0.0, "dimensions_of_bonding": 3, "is_polar": false, "nearest_neighbours_Å": {"Rb–O": 2.69, "Rb–Cl": 3.2}, "neighbours": {"Rb1": "2 O at 2.88 Å (180° apart) and 4 Cl at 3.31 Å [RbO₂Cl₄ octahedron, angles 75 to 105°]", "Rb2": "2 O at 2.77 and 2.96 Å and 3 Cl (1 at 3.20 and 2 at 3.25 Å) [RbO₂Cl₃ trigonal bipyramid]", "Rb3": "3 O (2 at 2.69 and 1 at 2.91 Å) and 2 Cl at 3.37 and 3.46 Å", "O": "6 Rb at 2.69 to 2.96 Å", "Cl": "7 Rb at 3.20 to 3.46 Å"}, "shortest_distances_of_other_pairs_Å": {"Rb–Rb": 3.53}, "lowest_mixture_of_other_formulas": [{"formula": "Rb6OCl4", "space_group": "R-3c", "share_of_atoms": 0.407, "formation_energy_eV_per_atom": -1.976, "structure_is_from": "the Materials Project"}, {"formula": "Rb3OCl", "space_group": "Pnma", "share_of_atoms": 0.37, "formation_energy_eV_per_atom": -1.596, "structure_is_from": "the Materials Project"}, {"formula": "Rb2O2", "space_group": "Immm", "share_of_atoms": 0.222, "formation_energy_eV_per_atom": -1.185, "structure_is_from": "the Materials Project"}], "energy_above_that_mixture_meV_per_atom": 80}, "structure": {"cell": {"a": 14.843, "b": 5.262, "c": 8.529, "beta": 124.6}, "sites": [["Rb", "2a", 0, 0, 0], ["Rb", "4i", 0.1185, 0, 0.7358], ["Rb", "4i", 0.3529, 0, 0.6078], ["O", "4i", 0.1162, 0, 0.409], ["Cl", "4i", 0.3783, 0, 0.037]], "relaxed_in": "r²SCAN+rVV10", "before_relaxation": {"source": "a calculated one from the Alexandria database", "space_group": "C2/m", "cell": {"a": 15.271, "b": 5.316, "c": 8.833, "beta": 124.74}, "sites": [["Rb", "2a", 0, 0, 0], ["Rb", "4i", 0.1202, 0, 0.7362], ["Rb", "4i", 0.3535, 0, 0.6108], ["O", "4i", 0.1152, 0, 0.4106], ["Cl", "4i", 0.378, 0, 0.0361]]}}, "notes_on_the_results": {"notes": ["The relaxed crystal is itself among the listed phases, one from Alexandria.", "The magnetic order is undecided, since the lowest states are too close to rank with confidence.", "Its electrons could fill whole bands, but these overlap the next by at least 0.76 eV."], "on_the_method": {"known_error": "On compounds with a large volume per atom in our tests, it missed measured formation enthalpies by 0.06 eV per atom and volumes by 1.7% on average. Its competing phases and elements may have used any of our builds. Put on one zero, their energies agreed within 0.13 meV per atom in nine of ten, but about one magnetic run in fifty ended in another state."}}, "run_times": {"relaxation_and_ground_state": ["The learned potential PET-MAD, first guess at the structure, which DFT may not use (9 atoms): 9 s on 4 vCPUs (Intel Xeon).", "r²SCAN+rVV10 single point, 2 runs (9 atoms): 14 s (135 k-points, light settings) and 21 s (45 k-points, spin-polarised) on 4 vCPUs (Intel Xeon).", "r²SCAN+rVV10 single point, 20 runs (spin-polarised): from 4 s (9 atoms, 135 k-points, light settings) to 54 s (18 atoms, 72 k-points, light settings) on 16 vCPUs, summing to 6.8 min.", "r²SCAN+rVV10 relaxation (9 atoms, 135 k-points, spin-polarised, 5 steps): 20 s on 16 vCPUs (Intel Xeon).", "r²SCAN+rVV10 single point with band energies (18 atoms, 180 k-points, bands at 125 k-points, spin-polarised): 1.7 min on 16 vCPUs (Intel Xeon).", "Together these used 2.4 vCPU-hours."]}}